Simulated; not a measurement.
{"formula": "Tl2Ba2CaCu2O8", "space_group": "I4/mmm", "property": "relaxed structure and ground state", "method": {"name": "PBE0", "program": "dft", "in_general": "The crystal is relaxed with density functional theory in a plane-wave PAW code, using PBE0, a hybrid functional with a quarter of exact exchange, with spin. DFT starts from a learned potential's guess (PET-MAD or PET-OMat) where that lies near the starting structure, and from the starting structure too where the guess goes far. A few collinear magnetic orders are tried wherever a moment survives, and the relaxation keeps the starting symmetry unless such an order lowers it. All this is at 0 K, for perfectly ordered crystals, without zero-point energy, spin–orbit coupling, a Hubbard U or long-range dispersion forces. Here r²SCAN relaxes each crystal first and searches its magnetic orders. PBE0 then relaxes it again on a coarser k-mesh, and its energy is corrected to the usual mesh by the change that r²SCAN shows between the two. In HSE06, where we tested it, that leaves an error of about 2 meV per atom in an insulator, and up to 20 in a metal. Where both functionals give a crystal no moments and a gap of over 0.15 eV, and r²SCAN shows that the coarser mesh displaces its structure, that is corrected in the same way.", "caveats": ["Spin–orbit coupling, which is left out, may narrow this gap. In our tests on 202 insulators with thallium, pooled over methods from PBE and r²SCAN to hybrids and G₀W₀, it took 0.15 eV off the gap in the median, and up to 1.0."]}, "values": {"volume_Å3_per_atom": 14.92, "density_g_per_cm3": 7.26, "formation_energy_eV_per_atom": -1.549, "band_gap_eV": 1.98, "least_direct_gap_eV": 2.5, "magnetic_order": "antiferromagnetic", "net_spin_moment_μB_per_formula_unit": 0.0, "largest_atomic_spin_moment_μB": 0.65}, "structure": {"cell": {"a": 3.865, "c": 29.953}, "sites": [["Tl", "4e", 0, 0, 0.2876], ["Ba", "4e", 0, 0, 0.1156], ["Ca", "2a", 0, 0, 0], ["Cu", "4e", 0, 0, 0.4487], ["O", "4e", 0, 0, 0.2206], ["O", "4e", 0, 0, 0.3532], ["O", "8g", 0, 0.5, 0.0523]], "relaxed_in": "PBE0", "starting_structure": "a calculated one from the Materials Project", "before_relaxation": {"space_group": "I4/mmm", "cell": {"a": 3.889, "c": 30.404}, "sites": [["Tl", "4e", 0, 0, 0.2877], ["Ba", "4e", 0, 0, 0.1172], ["Ca", "2a", 0, 0, 0], ["Cu", "4e", 0, 0, 0.4494], ["O", "4e", 0, 0, 0.2193], ["O", "4e", 0, 0, 0.3544], ["O", "8g", 0, 0.5, 0.0521]]}}, "notes_on_the_results": {"notes": ["Relaxed Tl₂Ba₂CaCu₂O₈: space group I4/mmm, 15 atoms in the primitive cell, 14.92 Å³ per atom, 7.26 g/cm³", "Neighbours: Tl has 6 O (1 at 1.97, 1 at 2.01 and 4 at 2.74 Å, the nearest two 180° apart). Ba has 9 O (4 at 2.71, 4 at 2.89 and 1 at 3.14 Å). Ca has 8 O at 2.49 Å [CaO₈ cube]. Cu has 4 O at 1.93 Å [CuO₄ square]. O1 has 5 Tl (1 at 2.01 and 4 at 2.74 Å) and 1 Ba at 3.14 Å. O2 has 1 Tl at 1.97 Å and 4 Ba at 2.89 Å. O3 has 2 Cu at 1.93 Å (178° apart), 2 Ca at 2.49 Å and 2 Ba at 2.71 Å. The shortest Cu–Cu distance is 3.07 Å, Ca–Cu 3.14 Å, Ba–Cu 3.34 Å, Ba–Ca 3.46 Å, Tl–Tl 3.54 Å, Ba–Ba 3.87 Å, Ca–Ca 3.87 Å and Tl–Ba 3.98 Å.", "Formation energy: −1.549 eV per atom, from hcp Tl (space group P6_3/mmc), bcc Ba (space group Im-3m), fcc Ca (space group Fm-3m), fcc Cu (space group Fm-3m) and O₂ molecules.", "Magnetism: antiferromagnetic, with no net moment. Spins are opposed in all of the Cu–Cu pairs at 3.07 Å and in all at 3.87 Å. The pairs that O bridges at over 140° are Cu–O–Cu at 3.87 Å (178°), all opposed. The moments within atomic spheres, whose radii are about 0.4 of each atom's shortest bond and so grow with it, are Cu ±0.65 μB. This order is the lowest that a search in r²SCAN found from nine collinear starts. r²SCAN ranked the orders without a gap, which changes the couplings, so an order that wasn't tried in PBE0 may lie lower. PBE0 didn't give both parallel and opposed spins in states that can be compared, so no energy between orders is given. In r²SCAN itself, the best order with opposed spins lies 33 meV per Cu below parallel spins.", "r²SCAN had relaxed the crystal to 14.78 Å³ per atom.", "Band gap (PBE0): 1.98 eV, indirect. The least direct gap is 2.50 eV. That is in the zone of the magnetic cell, which is twice as large as the crystal's primitive cell and folds its bands. Spin–orbit coupling, which is left out, may narrow this gap. In our tests on 202 insulators with thallium, pooled over methods from PBE and r²SCAN to hybrids and G₀W₀, it took 0.15 eV off the gap in the median, and up to 1.0. On this structure r²SCAN's gap is 0.20 eV, and its least direct gap is 0.96 eV."]}, "run_times": {"this_calculation": ["r²SCAN single point, 7 runs (15 atoms): from 14 s (128 k-points, light settings) to 38 s (81 k-points, spin-polarised, light settings) on 4 vCPUs (Intel Xeon), summing to 2.9 min.", "r²SCAN single point, 11 runs (30 atoms, spin-polarised): from 8 s (64 k-points, light settings) to 79 s (243 k-points) on 16 vCPUs, summing to 5.1 min.", "r²SCAN relaxation, 3 runs (spin-polarised): from 16 s (15 atoms, 200 k-points, 5 steps) to 85 s (30 atoms, 196 k-points, 6 steps) on 16 vCPUs, summing to 2.0 min.", "r²SCAN single point (30 atoms, 196 k-points, spin-polarised): 2.1 min on 16 vCPUs (AMD EPYC).", "r²SCAN relaxation (30 atoms, 196 k-points, spin-polarised, 7 steps): 12 min on 32 vCPUs (Intel Xeon).", "r²SCAN+U single point, 9 runs: from 10 s (15 atoms, 81 k-points, light settings) to 49 s (30 atoms, 24 k-points, spin-polarised, light settings) on 4 vCPUs (Intel Xeon), summing to 3.1 min.", "r²SCAN+U single point, 8 runs (spin-polarised): from 14 s (30 atoms, 64 k-points, light settings) to 2.7 min (15 atoms, 400 k-points) on 16 vCPUs, summing to 6.3 min.", "r²SCAN+U search for the lowest filling of the orbitals, 2 runs (spin-polarised, light settings): 27 s (30 atoms, 9 k-points) and 95 s (15 atoms, 25 k-points) on 4 vCPUs (Intel Xeon).", "PBE0 single point (30 atoms, 32 k-points, spin-polarised): 75 s on 32 vCPUs (Intel Xeon).", "PBE0 single point (30 atoms, 20 k-points, spin-polarised): 70 s on 16 vCPUs (Intel Xeon).", "PBEsol+U single point, 3 runs (30 atoms, 9 k-points, spin-polarised): 14 to 19 s each on 4 vCPUs (Intel Xeon), summing to 47 s.", "PBEsol+U search for the lowest filling of the orbitals (30 atoms, 9 k-points, spin-polarised, light settings): 24 s on 4 vCPUs (Intel Xeon).", "PBE0 single point, 4 runs (30 atoms, 32 k-points, spin-polarised): 11 to 17 min each on 32 vCPUs, summing to 55 min.", "PBE0 single point, 2 runs (15 atoms, 64 k-points): 67 to 85 min each on 16 vCPUs (Intel Xeon).", "PBE0 relaxation (30 atoms, 32 k-points, spin-polarised, 5 steps): 6.0 min on 32 vCPUs (Intel Xeon).", "PBE0 relaxation, unfinished (30 atoms, 32 k-points, spin-polarised): 10 h on 32 vCPUs (Intel Xeon).", "r²SCAN single point with band energies, 3 runs (30 atoms, 243 k-points, spin-polarised): from 55 s (bands at 61 k-points) to 77 s (bands at 47 k-points) on 16 vCPUs, summing to 3.1 min.", "PBE0 single point with band energies (30 atoms, 20 k-points, bands at 6 k-points, spin-polarised): 2.6 min on 16 vCPUs (Intel Xeon).", "Together these used 407 vCPU-hours."]}}